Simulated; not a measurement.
{"film": "amorphous In–Ga oxide (In:Ga = 3:1)", "defect": "one added H", "method": "Plane-wave PAW DFT in VASP 6.6.1, with the potentials In_d, Ga_d_GW, Zn, O and H, at 450 eV, in a periodic amorphous cell of about 72 metal atoms, made self-consistent at the one k-point (¼, ¼, ¼). Each run begins with a rough one in PBEsol, which in a charged cell gives a BRMIX warning, as it starts from neutral atoms. Every run is a single point at a structure that r²SCAN relaxed in our DFT code, in a cell that a learned potential had quenched. A defect's structure is a minimum from a search about one site. It needn't be the lowest there, nor its charge the stable one. The cell has one defect for about 100 O, and a uniform background cancels any charge. Its O are matched to the perfect film's by the least movement, which also names any vacant site, and a distance from the defect is from the nearest of that site and its H. r²SCAN and LAK are meta-GGAs, and HSE06 is a screened hybrid. A quadrupole coupling, as NMR sees it, is C_Q = eQV_zz/h, where V_zz is the largest principal value in size of the electric field gradient at the nucleus, with the atoms at rest and no spin. η is that tensor's asymmetry, from 0 to 1, and near 1 the sign of C_Q means little. Q is 2.85783 for ²H, −25.58 for ¹⁷O, 772 for ¹¹⁵In, 107 for ⁷¹Ga and 122 for ⁶⁷Zn, in mb (Pyykkö, Mol. Phys. 116, 1328, 2018), the last good to 8%. The cores are frozen, so their polarisation is left out. The atoms described are any H, any hydroxyl's O, the nearest metal to any H on metal and, where electrons are trapped, the nearby metal or pair of metals whose spheres gain most s electrons in r²SCAN. Beside an H, those must also match the metals that hold the electrons in our DFT code. If that leaves no O or no metal, the most changed one is added, which is that within 4 Å whose 1s level the defect moves most, up or down. In, Ga and Zn count as bonded to O within 2.65, 2.35 and 2.5 Å, and to H within 2.45, 2.2 and 2.25, and H to O within 1.3.", "film's_making": "The film is modelled by 8 cubic, periodic and stoichiometric cells of 180 atoms, with no surface and no hydrogen of their own. A learned potential cooled each from a melt, at 10 K/ps from 1,900 to 700 K, at no pressure. r²SCAN relaxed the cells to zero pressure, though a cube keeps a shear stress of about 1 GPa, and aged them: it put a vacancy (neutral, and +2) or a proton at each O, or a hydride beside each metal atom, relaxed, undid that and relaxed again, and kept any form that was over 0.04 eV lower with no O–O or metal–metal bond. A wider search can still find lower ones. A sputtered or ALD film isn't made so, and its structure may differ.", "known_errors": "Against PySCF's r²SCAN with all electrons in 11 small molecules, the gradients at In, Ga and Zn were on average 10 to 12% too small with the usual potentials, and 2 to 4% with semicore ones, which free the next s and p shells. With either they were about 4% too small at O, and 3% too large at H. In four cells of amorphous InGaZnO₄, semicore potentials raised In's by 10%, Ga's by 9% and Zn's by 4%. No value here is corrected for that. In five defects' cells with the usual potentials, a cutoff of 600 eV or four k-points moved an element's in r²SCAN by under 1% on average. No larger cell was tried, and no second code has repeated a film.", "lab_check": "Against seven measured couplings of Zn, Ga and O in crystalline oxides and hydroxides, r²SCAN's median miss was 20%, which misses our bar of 15%, LAK's 20% and HSE06's 18%. r²SCAN's were 20 to 26% too small at three Ga, 43% at the one Zn, and up to 17% too large at three O. With semicore potentials, which we tried afterwards, its median miss was 18%. We found none at In or H, or in a film.", "series": "Quadrupole couplings: added H atoms in amorphous In–Ga oxide (In:Ga = 3:1)", "cell": {"name": "cell 3, site 144", "atoms_with_no_defect": "In54 Ga18 O108", "side_Å": 13.35, "film's_density_g/cm³": 6.51}, "charge": "−1", "hydrogen_is": "H on metal", "atoms_within_4_Å_of_the_defect_or_described_below,_by_their_numbers_in_this_cell,_xyz_in_Å": "H 180: 0.00 0.00 0.00; In 40: -1.42 -1.19 0.38; In 20: 1.31 1.55 -0.24; O 161: 0.41 1.16 -2.20; O 118: 1.64 1.02 1.85; Ga 71: -1.40 0.71 -2.26; O 86: -0.21 -1.99 1.94; O 75: -2.59 -0.10 -1.10; O 88: 2.17 -1.82 0.01; O 155: -0.34 2.81 -0.05; O 144: -0.64 -2.31 -1.52; O 152: -2.43 0.16 1.74; Ga 60: 1.09 -2.75 -1.16; In 47: 0.69 -0.51 3.25; O 109: 3.37 0.78 -0.46; In 34: 3.49 -0.02 1.59; O 104: -0.49 1.22 3.65", "about_this_form": ["This form came from a search for H on metal, which usually isn't the lowest at this charge: in r²SCAN a hydroxyl beside a metal–metal bond is often lower."], "nuclei": [{"nucleus": "²H of atom 180", "is": "an H on metal", "neighbours_(and_how_many_O_each_metal_has)": "In at 1.89 Å (5 O), In at 2.04 Å (5 O); nearest O at 2.52 and 2.67 Å", "C_Q_MHz": {"r²SCAN": 0.061, "LAK": 0.063, "HSE06": 0.063}, "η": {"r²SCAN": 0.06, "LAK": 0.07, "HSE06": 0.05}}, {"nucleus": "¹⁷O of atom 75", "is": "the most changed O within 4 Å", "neighbours_(and_how_many_O_each_metal_has)": "Ga at 1.85 Å (4 O), In at 2.17 Å (5 O), In at 2.23 Å (6 O), In at 2.56 Å (6 O)", "from_the_defect_Å": 2.81, "in_the_perfect_film": "Ga at 1.86 Å (4 O), In at 2.15 Å (5 O), In at 2.26 Å (6 O), In at 2.55 Å (6 O)", "moved_from_there_Å": 0.09, "in_the_perfect_film_in_r²SCAN": {"C_Q_MHz": -2.76, "η": 0.66}, "C_Q_MHz": {"r²SCAN": -2.98, "LAK": -2.87, "HSE06": -3.09}, "η": {"r²SCAN": 0.32, "LAK": 0.34, "HSE06": 0.32}}, {"nucleus": "¹¹⁵In of atom 40", "is": "the nearest metal to an H on metal", "neighbours": "O at 2.13, 2.16, 2.17, 2.19 and 2.34 Å; H at 1.89 Å; nearest metal Ga at 3.24 Å", "from_the_defect_Å": 1.89, "in_the_perfect_film": "O at 2.08, 2.10, 2.15, 2.15 and 2.24 Å; nearest metal In at 3.34 Å", "moved_from_there_Å": 0.31, "in_the_perfect_film_in_r²SCAN": {"C_Q_MHz": -195, "η": 0.57}, "C_Q_MHz": {"r²SCAN": 159, "LAK": 159, "HSE06": 165}, "η": {"r²SCAN": 0.49, "LAK": 0.47, "HSE06": 0.49}}], "other_atoms_within_4_Å": {"columns": "the atom (and its neighbours), its distance from the defect in Å, C_Q in MHz in the perfect film in r²SCAN, the same here in r²SCAN, LAK and HSE06, and η here in r²SCAN", "rows": ["In 20 (5 O and 1 H, was 5 O) 2.04 -208 -165 -163 -174 0.55", "O 161 (In2Ga) 2.52 5.56 5.09 4.70 5.33 0.52", "O 118 (In4) 2.67 2.26 2.42 2.26 2.58 0.43", "Ga 71 (4 O) 2.75 11.2 14.4 14.4 14.7 0.82", "O 86 (In4) 2.79 -3.23 -1.95 -1.82 -2.03 0.72", "O 88 (In2Ga, was In3Ga) 2.83 4.86 5.42 5.16 5.61 0.30", "O 155 (In3) 2.83 4.06 4.50 4.11 4.79 0.29", "O 144 (In2Ga) 2.84 5.37 4.90 4.53 5.13 0.57", "O 152 (In2Ga) 2.99 5.57 5.60 5.16 5.88 0.07", "Ga 60 (4 O) 3.18 17.0 -17.8 -17.8 -18.5 0.95", "In 47 (6 O) 3.36 168 159 157 168 0.73", "O 109 (In4) 3.49 2.42 1.75 1.53 1.97 0.53", "In 34 (5 O, was 6 O) 3.83 122 130 130 136 0.81", "O 104 (In2Ga) 3.87 5.23 5.23 4.77 5.45 0.39"]}, "run_times": ["r²SCAN ground state, with core levels and field gradients, in VASP, 2 runs (180 to 181 atoms): 597 to 660 s each on 16 vCPUs (Intel Xeon).", "LAK ground state, with core levels and field gradients, in VASP (181 atoms): 1,018 s on 16 vCPUs (Intel Xeon).", "HSE06 ground state, with core levels and field gradients, in VASP (181 atoms): 2,735 s on 16 vCPUs (Intel Xeon)."]}